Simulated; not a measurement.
{"material": "amorphous Ti₆₆Ta₁₉Hf₁₅ oxide", "family": "optical oxide films and glasses", "design": {"base": "Ti", "second": "Ta", "second_percent": 19, "third": "Hf", "third_percent": 15, "fourth": null, "fourth_percent": 0}, "nominal_atomic_percent": {"Hf": 4.85, "O": 67.69, "Ta": 6.14, "Ti": 21.32}, "method": "One cell of this glass, which learned potentials quenched from the melt and DFT then relaxed. One cell's values scatter about the glass's. Springs kept the hot anions from pairing. So fast a quench leaves more disorder than a real glass has, and the composition may really crystallise or unmix. VASP then calculated the cells in r²SCAN+rVV10 at one k-point, without spin. A cell counts as relaxed if no force is over 0.15 eV/Å. A learned potential proposes how the ions follow a strain or a field, and directions in which it slides are pinned. That can leave one cell's modulus a fifth too high. The moduli are Voigt's averages, an upper bound. Neighbours are counted within 1.32 times the cation's usual distance to its three nearest anions, and their means are over the cations. The mean bond length averages each kind of bond's median. The formation energy is from the elements' crystals and molecules, whose runs had their own cutoff and k-meshes, with no correction. The electrons' responses are plain r²SCAN's. The spectrum is of independent electrons on a finer mesh, with the empty bands raised by HSE06's shift. Tauc's line is fitted where α is 30,000 to 200,000 per cm, and no gap is given where it ends well below the cells' lowest transitions. The index is at 633 nm, from ε∞ in a finite field, with that spectrum's dispersion.", "check_against_measurements": {"summary": "Against measurements on dense films and bulk glasses of oxides and oxynitrides, this method's mean error, and its root-mean-square error in a change, were: density 1% low and 5% (45 cases); Young's modulus 18% low and 21% (29 cases); index 1% high and 3% (34 cases); dielectric constant κ 3% low and 37% (76 cases); Tauc gap 13% low and 23% (31 cases, and 1 with no value). Over amorphous materials of all sorts, they were 1% high and 2% for 50 bond lengths, and 1% high and 13% for 53 coordination numbers. No formation energy or thermal conductivity was compared.", "properties": {"density": {"bar": "met", "least_change_taken_as_resolved": "12%"}, "Young's modulus": {"bar": "missed, with an error in a change of 21% (23% among films), against a bar of 11% and 64% for predicting no change", "least_change_taken_as_resolved": "26%"}, "refractive index": {"bar": "missed, with an error in a change of 4.1% among films, against a bar of 3.5% and 19% for predicting no change", "least_change_taken_as_resolved": "7%"}, "dielectric constant κ": {"bar": "missed, with an error in a change of 37% (45% among films), against a bar of 15% and 90% for predicting no change", "least_change_taken_as_resolved": "57%"}, "Tauc gap": {"bar": "missed, with an error in a change of 23%, against a bar of 9% and 39% for predicting no change", "least_change_taken_as_resolved": "26%"}, "mean bond length": {"bar": "missed, with an error in a change of 2.7% among films, against a bar of 2% and 22% for predicting no change", "least_change_taken_as_resolved": "4%"}, "mean coordination number": {"bar": "missed, with an error in a change of 13% (15% among films), against a bar of 10% and 69% for predicting no change", "least_change_taken_as_resolved": "17%"}}}, "atoms_in_the_cell": {"Hf": 5, "O": 67, "Ta": 6, "Ti": 21}, "density_g_per_cm3": 5.699, "youngs_modulus_gpa": 120.272, "mean_coordination": 6.0, "mean_bond_length_angstrom": 1.998, "formation_energy_ev_per_atom": -3.316, "static_dielectric_constant": 25.509, "refractive_index": 2.293, "tauc_gap_ev": 4.279, "bulk_modulus_gpa": 104.263, "shear_modulus_gpa": 45.985, "electronic_dielectric_constant": 4.991, "hse06_gap_between_levels_at_gamma_ev": 4.353, "failures": [], "structure_from_the_learned_potential": {"cubic_cell_side_angstrom": 10.581, "positions_angstrom": {"Hf": [[7.456, 5.294, 3.455], [1.568, 9.886, 7.908], [5.778, 3.866, 8.686], [0.043, 6.592, 7.879], [6.82, 0.736, 4.547]], "O": [[3.453, 5.819, 6.027], [4.864, 1.03, 5.476], [1.758, 7.883, 7.331], [5.907, 5.879, 10.007], [3.298, 2.571, 1.663], [10.552, 4.529, 8.396], [5.738, 1.936, 3.144], [1.916, 8.998, 9.729], [1.669, 3.222, 9.843], [7.68, 3.825, 7.808], [4.196, 7.873, 8.498], [5.782, 9.556, 4.174], [0.422, 7.793, 1.595], [4.235, 8.196, 5.463], [7.283, 3.564, 10.289], [2.285, 1.634, 4.401], [1.401, 5.026, 1.612], [0.032, 2.363, 1.765], [4.99, 1.84, 8.683], [2.12, 9.25, 4.725], [10.184, 8.673, 8.583], [9.524, 2.476, 9.165], [4.673, 3.372, 6.915], [8.916, 8.158, 0.397], [8.918, 9.588, 2.614], [8.425, 3.785, 2.4], [0.476, 3.777, 3.959], [9.239, 7.419, 6.561], [10.332, 8.143, 4.117], [7.996, 9.742, 5.404], [3.759, 0.105, 3.141], [0.248, 0.764, 8.412], [10.248, 1.017, 4.163], [8.245, 10.447, 8.243], [3.941, 3.827, 4.271], [0.699, 6.04, 5.976], [6.038, 4.252, 1.927], [0.051, 9.92, 6.292], [1.994, 2.626, 6.695], [5.696, 5.525, 7.424], [0.935, 10.335, 2.499], [3.034, 6.151, 0.132], [7.994, 1.336, 2.941], [10.283, 10.416, 0.27], [5.812, 6.257, 4.555], [8.614, 6.082, 9.087], [6.784, 8.192, 9.46], [3.162, 10.43, 6.747], [4.337, 3.834, 10.177], [3.283, 0.284, 0.382], [8.339, 1.272, 0.588], [6.61, 8.098, 6.785], [0.64, 6.779, 9.86], [3.093, 8.322, 1.77], [9.977, 4.611, 0.342], [6.643, 3.905, 4.921], [5.583, 1.676, 0.58], [7.942, 7.343, 4.051], [7.553, 6.603, 1.7], [10.098, 2.804, 6.48], [7.65, 1.745, 5.986], [2.065, 6.709, 3.88], [2.162, 5.61, 8.473], [2.605, 1.292, 8.669], [8.733, 5.01, 5.192], [4.143, 5.913, 2.317], [9.671, 5.901, 3.058]], "Ta": [[9.722, 0.732, 2.064], [9.188, 7.744, 2.334], [0.813, 2.626, 8.222], [4.97, 4.745, 5.557], [3.805, 2.167, 3.352], [6.957, 2.469, 1.558]], "Ti": [[0.161, 8.554, 10.428], [9.851, 6.474, 5.001], [3.867, 1.864, 10.36], [3.789, 1.659, 7.21], [7.614, 6.946, 10.381], [8.856, 4.197, 9.513], [2.669, 10.006, 1.832], [4.818, 5.169, 0.806], [1.291, 4.967, 10.284], [8.908, 9.319, 6.89], [3.912, 9.943, 4.988], [0.715, 2.4, 5.002], [9.186, 0.689, 9.517], [0.442, 9.799, 4.392], [5.813, 7.254, 8.198], [2.483, 6.597, 2.154], [2.669, 7.177, 9.186], [8.273, 3.384, 6.172], [10.338, 4.127, 2.244], [2.528, 7.226, 5.559], [6.414, 8.034, 4.989]]}}, "structure_relaxed_by_dft": {"cubic_cell_side_angstrom": 10.572, "positions_angstrom": {"Hf": [[7.444, 5.291, 3.458], [1.562, 9.88, 7.904], [5.771, 3.847, 8.678], [0.047, 6.595, 7.869], [6.816, 0.754, 4.539]], "O": [[3.443, 5.806, 6.023], [4.829, 1.065, 5.41], [1.761, 7.877, 7.323], [5.906, 5.862, 9.982], [3.305, 2.536, 1.674], [10.523, 4.536, 8.385], [5.74, 1.928, 3.119], [1.926, 8.981, 9.716], [1.631, 3.222, 9.835], [7.673, 3.831, 7.809], [4.198, 7.853, 8.454], [5.793, 9.559, 4.196], [0.422, 7.776, 1.589], [4.242, 8.175, 5.46], [7.286, 3.559, 10.297], [2.258, 1.598, 4.395], [1.403, 5.027, 1.612], [0.04, 2.374, 1.766], [4.987, 1.83, 8.671], [2.131, 9.224, 4.721], [10.189, 8.675, 8.573], [9.521, 2.474, 9.181], [4.652, 3.369, 6.918], [8.91, 8.158, 0.389], [8.884, 9.59, 2.605], [8.412, 3.799, 2.393], [0.468, 3.79, 3.966], [9.245, 7.414, 6.547], [10.318, 8.146, 4.102], [8.033, 9.79, 5.402], [3.771, 0.081, 3.139], [0.231, 0.749, 8.414], [10.236, 1.012, 4.167], [8.23, 10.441, 8.232], [3.941, 3.818, 4.26], [0.706, 6.03, 5.973], [6.03, 4.254, 1.926], [0.078, 9.91, 6.294], [1.985, 2.634, 6.669], [5.699, 5.511, 7.413], [0.93, 10.324, 2.501], [3.033, 6.141, 0.122], [8.015, 1.371, 2.957], [10.288, 10.411, 0.273], [5.789, 6.241, 4.532], [8.583, 6.097, 9.082], [6.745, 8.205, 9.464], [3.186, 10.406, 6.751], [4.333, 3.82, 10.175], [3.278, 0.261, 0.365], [8.334, 1.263, 0.603], [6.648, 8.078, 6.773], [0.635, 6.775, 9.843], [3.089, 8.312, 1.762], [9.966, 4.618, 0.343], [6.638, 3.898, 4.915], [5.606, 1.652, 0.574], [7.923, 7.342, 4.053], [7.541, 6.609, 1.703], [10.079, 2.782, 6.48], [7.592, 1.757, 6.016], [2.058, 6.703, 3.875], [2.149, 5.604, 8.462], [2.572, 1.303, 8.633], [8.73, 5.003, 5.186], [4.136, 5.905, 2.314], [9.658, 5.902, 3.054]], "Ta": [[9.731, 0.736, 2.068], [9.162, 7.747, 2.336], [0.799, 2.607, 8.207], [4.958, 4.737, 5.56], [3.805, 2.142, 3.376], [6.985, 2.485, 1.572]], "Ti": [[0.17, 8.545, 10.432], [9.856, 6.467, 4.989], [3.937, 1.836, 10.39], [3.766, 1.657, 7.199], [7.596, 6.96, 10.38], [8.851, 4.205, 9.499], [2.666, 9.999, 1.829], [4.815, 5.164, 0.804], [1.294, 4.965, 10.252], [8.895, 9.315, 6.883], [3.912, 9.928, 4.983], [0.713, 2.407, 5.001], [9.168, 0.681, 9.518], [0.448, 9.799, 4.406], [5.823, 7.239, 8.191], [2.475, 6.594, 2.147], [2.677, 7.174, 9.172], [8.256, 3.382, 6.17], [10.345, 4.141, 2.236], [2.517, 7.218, 5.556], [6.382, 8.002, 4.986]]}}, "run_times": ["melt and quench on the learned potential PET-MAD-S 1.6 (with VASP's single points, to correct its pressure), 6 runs (96 to 102 atoms): 2,948 to 4,370 s each on 4 vCPUs (Intel Xeon).", "r²SCAN+rVV10 relaxation in VASP, 6 runs (96 to 102 atoms): 369 to 581 s each on 16 vCPUs (AMD EPYC, Intel Xeon).", "r²SCAN response to a field in VASP, 4 runs (99 to 102 atoms): 1,182 to 3,050 s each on 16 vCPUs (AMD EPYC, Intel Xeon).", "r²SCAN+rVV10 force constants in VASP, 4 runs (99 to 102 atoms): 772 to 1,399 s each on 16 vCPUs (AMD EPYC, Intel Xeon).", "r²SCAN+rVV10 elastic constants in VASP, 6 runs (96 to 102 atoms): 1,273 to 2,746 s each on 16 vCPUs (AMD EPYC, Intel Xeon).", "HSE06 levels in VASP, 4 runs (99 to 102 atoms): 199 to 288 s each on 16 vCPUs (Intel Xeon).", "r²SCAN optical spectrum in VASP, 4 runs (99 to 102 atoms): 931 to 1,173 s each on 16 vCPUs (AMD EPYC)."]}